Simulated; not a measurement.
{"material": "amorphous SiO₂/largely crystalline HfO₂ with an oxide layer of 50% Mg and 50% Sc, at 10.9×10¹⁴ cations/cm²", "family": "thinner and thicker dipole layers between amorphous silica and largely crystalline hafnia", "design": {"dopant": "Sc", "codopant": "Mg", "share": 50, "cations": 12}, "added_cations_1e14_per_cm2": {"Mg": 5.44, "Sc": 5.44}, "method": "Learned potentials made this structure. NEP89 quenched the two films, and PET-MAD relaxed them, and then, with every mass set to 25 u, melted the middle of the stack at 5000 K, held it at 3200 K for 4.5 ps, cooled it to 1400 K in 9 ps and then to 100 K, and relaxed it. r²SCAN at 500 eV (PAW, Γ point, dipole correction) then relaxed it for up to 12 steps, towards 0.12 eV/Å. Atoms tagged 0 stayed where the potentials put them, and those tagged 2 moved as one body. The undoped stacks' and crystalline oxides' values were calculated beforehand in the DFT code, with the same PAW files. A threshold shift is the vacuum step of a blank, which is the same stack with a layer of HfO₂, less this stack's. The blank's layer has as many cations as this one. What HSE06 adds to the blank is taken from a blank with eight. No cell was tested for whether bonds still join the silica to the hafnia.", "check_against_measurements": "At this dose the method failed its check. With La, Al and Y, mean shifts from the blank were 0.37 V off, where predicting no shift gives 0.29, though the three came out in the measured order. From the stack with no layer, which wasn't the check's zero, they were 0.20 V off. The measured values were interpolated or scaled from other doses, and the other elements and quantities are unchecked at this one. Measured with Mg alone, in other stacks: −0.2 V (Ritzenthaler et al., ICICDT 2015) and −0.5 V (Sato et al., VLSI Symposium 2008), both at unknown doses. Measured with Sc alone, in other stacks: −0.05 V for a whole film of its oxide, with fixed charge taken out (Adachi et al., ECS Transactions 11(4), 157, 2007).", "limits": "There is no silicon channel, gate metal or fixed charge, and the layer was put at the interface by hand. The potentials have no explicit long-range electrostatics. PET-MAD's energies favour large dipoles more than r²SCAN's do, so it probably exaggerates differences between layers. The slab's free faces can set its gap. The melt's height is fixed by an assumed volume for each oxide, which the added thickness mostly repeats.", "note": "This is one small glass. Its step scatters from glass to glass by 0.6 to 1.2 V, depending on the layer, so only the mean of many is a prediction. A state's shares are as the DFT code divides it among the atoms, and another division would give other shares.", "zero_of_the_shifts": "The blank only adds HfO₂ to HfO₂, which should shift nothing, yet its vacuum step lies 0.41 ± 0.05 V from that of the stack with no layer, for an unknown cause. So the zero of these shifts is unsure by about that much, and those from the blank were mostly more negative than the measured ones.", "threshold_shift_of_all_cells_V": {"mean": -0.558, "standard_error": 0.078, "cells": 127, "mean_from_the_stack_with_no_layer": -0.146}, "r2SCAN": {"vacuum_step_hafnia_less_silica_eV": -1.879, "slab_gap_eV": 3.399, "highest_filled_state_shares": {"O": 0.94, "Si": 0.03, "Hf": 0.0, "Sc": 0.01, "Mg": 0.01}, "lowest_empty_state_shares": {"O": 0.44, "Si": 0.0, "Hf": 0.55, "Sc": 0.0, "Mg": 0.01}, "threshold_shift_V": 0.593, "largest_force_left_eV_per_angstrom": 0.076, "dopants": {"Mg": {"effective_coordination_number": 4.24, "oxygen_bond_angstrom": 1.998, "share_of_its_oxygens_on_Si": 0.21, "share_of_its_oxygens_on_Hf": 0.75}, "Sc": {"effective_coordination_number": 4.6, "oxygen_bond_angstrom": 2.072, "share_of_its_oxygens_on_Si": 0.5, "share_of_its_oxygens_on_Hf": 0.54}}, "Si_O_Si_bridges": 41, "oxygens_on_one_Si": 14, "O_O_bonds": 0}, "structure_from_the_learned_potentials": {"cell_angstrom": [10.5, 10.5, 30.0], "elements": "O O Si Si Si Si O Si O O O Si O O O O O O O O Si Si Si Si O O O O O O O Si O O O O O O Si O Si O O O Si Si Si Si O O Si Si Si O O O Si O O O O O O Si Si Si O O O O O O Hf O O O Hf O Hf O O Hf Hf O Hf O O O O Hf O Hf Hf O O O O O O O O O O O O O O O O Hf O O Hf Hf O Hf O O O O Hf Hf Hf O Hf Hf Hf Hf O O O O O O Hf O O O O Hf Hf O O Hf Sc Sc O O O Mg O O Mg O Mg O Sc Mg Sc O O O O O Mg Sc O Sc Mg O O", "tags": "010000111110011101010010010000100010011011011011111011111011000100110000112111222221222122211122112221212111111212222112121212211211222112112121111111111111111111111111111", "positions_angstrom": [[1.488, 1.186, 7.291], [3.284, 1.184, 10.349], [5.208, 3.607, 6.635], [2.001, 6.512, 8.856], [0.108, 1.765, 7.986], [2.524, 10.424, 7.065], [9.489, 2.031, 11.883], [8.266, 0.974, 12.099], [1.604, 2.205, 12.038], [3.384, 6.05, 12.489], [6.957, 1.955, 12.458], [10.142, 4.735, 8.286], [2.964, 9.984, 8.584], [8.325, 7.557, 13.467], [5.318, 9.702, 10.265], [6.311, 9.963, 14.204], [0.076, 7.246, 5.492], [7.146, 5.13, 15.484], [6.92, 10.474, 6.504], [3.872, 0.546, 14.42], [5.449, 0.636, 6.838], [6.545, 5.991, 6.777], [4.853, 5.618, 11.98], [3.738, 6.014, 6.5], [5.057, 3.62, 8.252], [6.534, 3.721, 10.339], [7.717, 6.801, 6.021], [5.443, 2.107, 6.158], [2.614, 6.814, 5.668], [1.752, 9.341, 6.134], [2.262, 7.124, 10.34], [5.653, 4.68, 9.315], [9.348, 0.839, 7.477], [1.266, 7.563, 7.86], [7.395, 8.499, 11.09], [9.539, 5.99, 7.465], [3.376, 6.123, 8.085], [6.905, 7.828, 16.143], [9.158, 4.867, 11.175], [9.103, 8.836, 6.607], [5.441, 0.615, 14.847], [0.622, 1.775, 9.549], [10.342, 3.314, 7.505], [0.205, 2.932, 14.131], [6.686, 3.453, 11.938], [9.23, 7.217, 6.421], [1.641, 1.141, 10.709], [6.437, 6.316, 16.407], [6.138, 6.566, 12.25], [9.211, 4.416, 9.612], [0.2, 2.904, 12.506], [4.172, 0.146, 9.463], [2.422, 7.359, 11.973], [8.856, 10.324, 13.073], [8.728, 6.403, 11.185], [3.259, 8.585, 12.605], [7.624, 7.252, 12.052], [7.96, 9.428, 8.701], [1.096, 10.248, 11.174], [7.749, 0.486, 10.648], [6.523, 4.466, 6.209], [3.907, 4.44, 6.072], [3.986, 0.092, 6.318], [7.005, 9.667, 10.077], [1.427, 7.761, 6.243], [8.323, 10.082, 7.275], [3.534, 2.949, 15.553], [4.667, 5.388, 10.375], [5.176, 6.732, 6.31], [1.083, 5.178, 8.896], [6.45, 5.825, 8.428], [5.37, 0.556, 8.457], [5.428, 4.228, 18.931], [7.433, 4.375, 19.612], [7.491, 4.266, 22.686], [8.722, 0.371, 16.055], [3.709, 6.809, 20.312], [9.543, 7.879, 20.179], [7.492, 8.047, 24.065], [0.496, 6.801, 22.483], [3.991, 4.272, 22.695], [5.742, 5.383, 22.969], [3.99, 8.05, 24.07], [9.522, 5.154, 20.905], [5.742, 0.139, 22.977], [0.491, 4.271, 22.695], [9.241, 1.502, 24.458], [7.307, 0.706, 18.608], [2.24, 1.506, 24.465], [3.991, 2.802, 24.089], [5.742, 1.504, 24.455], [0.439, 6.435, 19.944], [7.481, 10.076, 20.183], [3.772, 5.472, 18.729], [2.242, 9.199, 24.502], [2.241, 3.951, 24.508], [5.481, 2.904, 20.482], [9.192, 6.051, 18.432], [9.238, 3.947, 24.507], [0.494, 9.525, 22.685], [3.984, 1.553, 22.502], [6.852, 8.395, 19.397], [2.24, 6.756, 24.448], [2.175, 0.142, 20.876], [7.49, 1.549, 22.5], [4.815, 5.907, 16.129], [9.344, 10.476, 20.887], [5.638, 5.925, 20.65], [3.96, 8.745, 16.348], [7.628, 6.572, 19.799], [3.801, 2.871, 18.623], [3.979, 6.801, 22.485], [0.62, 9.541, 20.186], [0.493, 8.049, 24.07], [5.743, 9.194, 24.497], [2.241, 0.144, 22.983], [7.491, 9.521, 22.679], [9.951, 8.443, 15.7], [10.09, 5.617, 15.51], [3.99, 9.526, 22.685], [7.282, 1.607, 16.832], [0.491, 2.802, 24.09], [3.919, 1.501, 20.266], [9.242, 6.752, 24.437], [0.362, 3.16, 20.914], [9.241, 5.382, 22.969], [2.241, 5.389, 22.974], [3.188, 6.997, 17.011], [5.74, 0.202, 20.898], [5.744, 3.948, 24.508], [0.383, 9.797, 18.246], [9.192, 2.54, 20.052], [5.74, 6.754, 24.436], [0.493, 1.554, 22.502], [7.491, 2.8, 24.086], [2.189, 2.685, 20.568], [2.168, 5.428, 20.827], [9.24, 9.192, 24.495], [1.214, 10.185, 14.428], [9.105, 4.005, 18.558], [9.243, 0.138, 22.978], [1.374, 6.661, 18.072], [7.49, 6.795, 22.481], [0.133, 10.283, 16.32], [5.247, 3.847, 15.4], [9.005, 4.228, 15.016], [0.545, 4.156, 19.07], [6.532, 6.034, 18.042], [6.259, 2.084, 14.928], [0.241, 9.541, 12.688], [5.377, 4.165, 12.702], [2.072, 7.337, 15.385], [2.457, 4.112, 19.173], [6.065, 3.268, 17.268], [10.249, 6.934, 16.971], [4.027, 7.96, 18.756], [2.979, 9.054, 14.488], [0.333, 7.048, 14.399], [5.11, 9.397, 17.877], [1.817, 7.924, 20.402], [1.634, 1.214, 16.464], [0.047, 4.43, 11.915], [8.796, 3.114, 16.798], [8.071, 4.259, 12.311], [7.377, 2.895, 20.955], [2.12, 1.767, 14.639], [5.517, 0.466, 16.522], [7.968, 9.019, 14.776], [3.515, 1.591, 17.175], [0.93, 7.532, 12.639], [4.001, 0.302, 18.672]]}, "structure_after_r2SCAN": {"cell_angstrom": [10.5, 10.5, 30.0], "elements": "O O Si Si Si Si O Si O O O Si O O O O O O O O Si Si Si Si O O O O O O O Si O O O O O O Si O Si O O O Si Si Si Si O O Si Si Si O O O Si O O O O O O Si Si Si O O O O O O Hf O O O Hf O Hf O O Hf Hf O Hf O O O O Hf O Hf Hf O O O O O O O O O O O O O O O O Hf O O Hf Hf O Hf O O O O Hf Hf Hf O Hf Hf Hf Hf O O O O O O Hf O O O O Hf Hf O O Hf Sc Sc O O O Mg O O Mg O Mg O Sc Mg Sc O O O O O Mg Sc O Sc Mg O O", "tags": "010000111110011101010010010000100010011011011011111011111011000100110000112111222221222122211122112221212111111212222112121212211211222112112121111111111111111111111111111", "positions_angstrom": [[1.488, 1.186, 7.291], [3.305, 1.234, 10.321], [5.208, 3.607, 6.635], [2.001, 6.512, 8.856], [0.108, 1.765, 7.986], [2.524, 10.424, 7.065], [9.416, 2.133, 11.638], [8.2, 1.075, 11.925], [1.536, 2.269, 11.975], [3.344, 6.114, 12.451], [6.954, 2.058, 12.397], [10.142, 4.735, 8.286], [2.964, 9.984, 8.584], [8.362, 7.61, 13.328], [5.276, 9.67, 10.244], [6.154, 10.103, 13.87], [0.076, 7.246, 5.492], [6.906, 5.253, 15.183], [6.92, 10.474, 6.504], [3.661, 0.64, 14.147], [5.449, 0.636, 6.838], [6.545, 5.991, 6.777], [4.805, 5.7, 11.924], [3.738, 6.014, 6.5], [5.057, 3.62, 8.252], [6.577, 3.797, 10.345], [7.717, 6.801, 6.021], [5.443, 2.107, 6.158], [2.614, 6.814, 5.668], [1.752, 9.341, 6.134], [2.283, 7.152, 10.292], [5.653, 4.68, 9.315], [9.348, 0.839, 7.477], [1.266, 7.563, 7.86], [7.4, 8.612, 11.07], [9.539, 5.99, 7.465], [3.376, 6.123, 8.085], [6.667, 7.948, 15.801], [9.098, 4.924, 11.093], [9.103, 8.836, 6.607], [5.233, 0.698, 14.542], [0.642, 1.845, 9.527], [10.342, 3.314, 7.505], [-0.003, 2.983, 13.953], [6.671, 3.555, 11.94], [9.23, 7.217, 6.421], [1.662, 1.192, 10.652], [6.168, 6.447, 16.059], [6.101, 6.644, 12.155], [9.159, 4.406, 9.564], [0.098, 2.976, 12.344], [4.172, 0.146, 9.463], [2.39, 7.422, 11.896], [8.782, 10.417, 12.873], [8.618, 6.437, 11.029], [3.252, 8.649, 12.453], [7.59, 7.314, 11.95], [7.96, 9.428, 8.701], [1.122, 10.293, 11.073], [7.596, 0.613, 10.506], [6.523, 4.466, 6.209], [3.907, 4.44, 6.072], [3.986, 0.092, 6.318], [6.951, 9.715, 10.015], [1.427, 7.761, 6.243], [8.323, 10.082, 7.275], [3.298, 3.084, 15.228], [4.628, 5.374, 10.346], [5.176, 6.732, 6.31], [1.083, 5.178, 8.896], [6.45, 5.825, 8.428], [5.37, 0.556, 8.457], [5.107, 4.384, 18.576], [7.109, 4.555, 19.257], [7.142, 4.467, 22.313], [8.46, 0.5, 15.748], [3.36, 6.96, 19.954], [9.191, 8.08, 19.819], [7.143, 8.248, 23.692], [0.148, 7.001, 22.111], [3.643, 4.473, 22.323], [5.393, 5.584, 22.596], [3.641, 8.251, 23.698], [9.165, 5.37, 20.545], [5.393, 0.34, 22.605], [0.143, 4.472, 22.322], [8.892, 1.702, 24.085], [7.017, 0.845, 18.296], [1.892, 1.707, 24.092], [3.642, 3.003, 23.716], [5.393, 1.704, 24.083], [0.106, 6.631, 19.597], [7.157, 10.208, 19.855], [3.44, 5.624, 18.354], [1.893, 9.399, 24.129], [1.893, 4.152, 24.136], [5.163, 3.07, 20.126], [8.859, 6.229, 18.079], [8.889, 4.147, 24.134], [0.146, 9.726, 22.313], [3.635, 1.754, 22.129], [6.497, 8.552, 19.039], [1.891, 6.957, 24.076], [1.844, 0.336, 20.515], [7.141, 1.749, 22.127], [4.555, 6.031, 15.766], [9.007, 10.677, 20.533], [5.286, 6.081, 20.304], [3.751, 8.832, 16.043], [7.299, 6.734, 19.438], [3.492, 3.032, 18.254], [3.631, 7.002, 22.112], [0.288, 9.727, 19.861], [0.145, 8.249, 23.697], [5.395, 9.395, 24.124], [1.893, 0.345, 22.61], [7.143, 9.722, 22.306], [9.723, 8.61, 15.453], [9.85, 5.723, 15.241], [3.641, 9.726, 22.313], [7.018, 1.738, 16.52], [0.142, 3.002, 23.717], [3.597, 1.67, 19.889], [8.894, 6.952, 24.064], [0.055, 3.356, 20.535], [8.893, 5.583, 22.596], [1.892, 5.589, 22.601], [2.925, 7.114, 16.696], [5.409, 0.365, 20.538], [5.396, 4.149, 24.135], [0.103, 9.991, 17.938], [8.876, 2.742, 19.697], [5.391, 6.955, 24.063], [0.144, 1.754, 22.13], [7.143, 3.0, 23.713], [1.871, 2.871, 20.186], [1.81, 5.587, 20.464], [8.891, 9.392, 24.122], [1.01, 10.306, 14.181], [8.774, 4.187, 18.192], [8.894, 0.339, 22.606], [1.077, 6.821, 17.767], [7.141, 6.996, 22.109], [-0.109, 10.463, 16.015], [5.002, 3.975, 15.062], [8.767, 4.344, 14.708], [0.2, 4.346, 18.699], [6.195, 6.199, 17.698], [5.99, 2.193, 14.66], [0.104, 9.599, 12.471], [5.344, 4.256, 12.673], [1.791, 7.469, 15.118], [2.111, 4.263, 18.742], [5.804, 3.398, 16.964], [9.964, 7.075, 16.664], [3.695, 8.122, 18.442], [2.754, 9.172, 14.264], [0.017, 7.178, 14.12], [4.856, 9.515, 17.592], [1.476, 8.107, 20.073], [1.408, 1.355, 16.192], [0.009, 4.522, 11.798], [8.522, 3.236, 16.466], [8.056, 4.369, 12.345], [7.055, 3.078, 20.585], [1.916, 1.873, 14.356], [5.31, 0.522, 16.207], [7.788, 9.168, 14.544], [3.295, 1.723, 16.827], [0.873, 7.635, 12.464], [3.734, 0.455, 18.324]]}, "run_times": ["melt and quench of 2 cells with the learned potential PET-MAD, 64 runs (171 atoms): 2,186 to 6,576 s each on 4 vCPUs (AMD EPYC, Intel Xeon).", "r²SCAN relaxation, 127 runs (171 atoms): 106 to 808 s each on 16 vCPUs (AMD EPYC, Intel Xeon).", "HSE06 single point, 4 runs (171 atoms): 643 to 748 s each on 16 vCPUs (AMD EPYC)."]}